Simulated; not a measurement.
{"formula": "RbK3Na2As2", "space_group": "P3m1", "property": "electric field gradients and quadrupole couplings", "method": {"name": "r²SCAN+rVV10", "program": "dft", "known_error": "In our tests on 74 crystals, 83 quadrupole couplings of various elements lay typically 10% from the measured ones, and within 25% four times in five, though small ones can be far off."}, "notes": ["The gradients are for atoms at rest. Vzz is the tensor's principal value of largest size. A coupling is the size of eQVzz/h, for the isotope's tabulated quadrupole moment Q (Stone, IAEA, INDC(NDS)-0833, 2021). A site's number counts its element's sites in the structure's order."], "caution": "The crystal's structure or ground state is in some doubt; see the notes after the results.", "structure": {"cell": {"a": 5.318, "c": 10.624}, "sites": [["Rb", "1a", 0, 0, 0], ["K", "1a", 0, 0, 0.3307], ["K", "1b", "1/3", "2/3", 0.498], ["K", "1b", "1/3", "2/3", 0.8243], ["Na", "1c", "2/3", "1/3", 0.1746], ["Na", "1c", "2/3", "1/3", 0.6577], ["As", "1a", 0, 0, 0.66], ["As", "1b", "1/3", "2/3", 0.1708]], "relaxed_in": "r²SCAN+rVV10", "starting_structure": "a calculated one from the Open Quantum Materials Database"}, "values": {"sites": {"Rb": {"Vzz_1e21_V_per_m2": -2.09, "asymmetry": 0.0, "isotope": "87Rb", "quadrupole_coupling_size_MHz": 6.76, "highest_NQR_line_MHz": 3.38}, "K1": {"Vzz_1e21_V_per_m2": -0.77, "asymmetry": 0.0, "isotope": "39K", "quadrupole_coupling_size_MHz": 1.12, "highest_NQR_line_MHz": 0.56}, "K2": {"Vzz_1e21_V_per_m2": -0.93, "asymmetry": 0.0, "isotope": "39K", "quadrupole_coupling_size_MHz": 1.36, "highest_NQR_line_MHz": 0.681}, "K3": {"Vzz_1e21_V_per_m2": -0.44, "asymmetry": 0.0, "isotope": "39K", "quadrupole_coupling_size_MHz": 0.647, "highest_NQR_line_MHz": 0.323}, "Na1": {"Vzz_1e21_V_per_m2": 2.01, "asymmetry": 0.0, "isotope": "23Na", "quadrupole_coupling_size_MHz": 5.05, "highest_NQR_line_MHz": 2.52}, "Na2": {"Vzz_1e21_V_per_m2": 1.96, "asymmetry": 0.0, "isotope": "23Na", "quadrupole_coupling_size_MHz": 4.93, "highest_NQR_line_MHz": 2.46}, "As1": {"Vzz_1e21_V_per_m2": -0.61, "asymmetry": 0.0, "Vzz_axis": "along c", "isotope": "75As", "quadrupole_coupling_size_MHz": 4.6, "highest_NQR_line_MHz": 2.3}, "As2": {"Vzz_1e21_V_per_m2": 1.23, "asymmetry": 0.0, "Vzz_axis": "along c", "isotope": "75As", "quadrupole_coupling_size_MHz": 9.27, "highest_NQR_line_MHz": 4.63}}}, "ground_state": {"method": "r²SCAN+rVV10", "program": "dft", "energy_above_hull_meV_per_atom": 3, "magnetic_order": "none"}, "notes_on_the_results": {"notes": ["By Löwdin's projections, As1's p orbital along the axis of Vzz holds 1.61 electrons, and the two across it 1.59 each on average; As2's p orbital along the axis of Vzz holds 1.60 electrons, and the two across it 1.59 each on average. These counts move charge from anions to cations, so they compare only between sites with like neighbours, and to about 0.03 electron. In our tests an imbalance of under 0.2 electron followed the gradient poorly.", "The remaining notes are on the crystal's structure and ground state.", "At its size, the gap in r²SCAN+rVV10 is typically 20 to 40% too narrow, by our tests, and can be under half the real one."]}, "run_times": {"this_property": ["r²SCAN+rVV10 single point with electric field gradients (8 atoms, 196 k-points): 33 s on 4 vCPUs (Intel Xeon).", "r²SCAN+rVV10 single point (8 atoms, 196 k-points): 53 s on 4 vCPUs (Intel Xeon).", "Together these used 5.7 vCPU-minutes."]}}